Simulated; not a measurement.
{"property": "capture of carriers at a defect's level", "host": "β-Si₃N₄", "formula": "Si3N4", "space_group": "P6_3/m", "defect": "Al on a site of Si", "symbol": "Al_Si", "level": "(0/-1)", "series": ["Capture at the levels of Al_Si in β-Si₃N₄", "Capture at the (0/-1) level of Al_Si in β-Si₃N₄, alone and with a neighbouring defect", "Capture at the (0/-1) level of defects on a site of Si in β-Si₃N₄", "Capture at the (0/-1) level of Al on a cation's site, in several hosts"], "method": "Every value is calculated by DFT, and not measured, in our plane-wave PAW DFT code. Each is under its method's name: the screened hybrid HSE06; DD-r²SCAN, which is r²SCAN with a share of 1/ε∞ = 0.248 of unscreened exact exchange; the middle-range hybrid HISS; or plain r²SCAN, whose gap is too narrow. The cell has 168 sites, on r²SCAN's lattice, with one mean-value k-point and smooth cutoffs centred on 480 eV (HSE06 and HISS) and 510 eV (DD-r²SCAN and r²SCAN). Each charge's start came from a search of many sites, shapes and spins in r²SCAN and HSE06, on an earlier build. HSE06 relaxed those starts. To find two states that a downhill path joins, one charge's structure is then given the other charge and relaxed. Each method relaxed both states at those spins, and followed each along the line through the minima, with closed shells kept unpolarised. Lower electronic states were searched for at both minima's structures, and not at the other points. The points take a looser SCF tolerance than the default, which moved a test's energy by under 0.2 meV. Where the carrier leaves its orbital on the defect, the difference of the two curves is extended as a straight line. Levels have Kumagai and Oba's correction (Phys. Rev. B 89, 195205), and count from that method's own band edges. The ions beyond the cell are added, as a second vibration that a point charge displaces, to the relaxation energies, Huang–Rhys factors, light, barriers and cross-sections. Cross-sections follow Alkauskas, Yan and Van de Walle (Phys. Rev. B 90, 075202), on each method's anharmonic curves. All take HSE06's electron–phonon coupling with the bands within 26 meV of the edge, uncorrected for the cell's charge, and a point charge's Sommerfeld factor at HSE06's harmonic mean mass. That analysis is by our own code. There is no spin–orbit coupling, dispersion term, vibrational entropy or narrowing of the gap by vibrations.", "lab_check": {"result": "This kind missed most of the marks that were set before it was compared with measurements. Only its levels passed. The figures are HSE06's, mostly for Si, Ge and GaN, and no gate oxide or silicon nitride was checked.", "levels": "Passed in HSE06 and DD-r²SCAN, and missed in the other two. 55 of 57 were found, and missed by 0.13 eV on average (10% of the gap), and by up to 0.67. DD-r²SCAN's missed by 0.13, HISS's by 0.18 and r²SCAN's by 0.28. Differences within a host missed by 0.14 eV, which is 90% of their mean size, though those over 0.2 eV had the right sign in 93% of pairs. The only three in oxides (Ga₂O₃ and ZnO) were all about 0.4 eV too shallow (34 to 71% of their depth). HSE06's gaps of GaN and AlN are 8% too narrow, and the other hybrids' 5 to 16% too wide. Oxides' gaps may be further off.", "relaxation_energies": "Missed. 20 were too large by 0.17 eV on average (53% of the measured mean), as an offset and not a factor, and the other hybrids' were larger still. In GaN about 0.07 eV of that comes from how the measured ones are defined. Changes within a host were good to 28%, and those over 0.1 eV had the right sign in 96% of pairs. Ten phonon energies were 37% too low, largely as they leave out the ions beyond the cell.", "light": "Missed. All 16 energies were too low, by 0.45 eV on average (17%; DD-r²SCAN's missed by 12% and HISS's by 11%) and by up to 1.3 in ZnO, though changes over 0.2 eV within a host all had the right sign. Ten widths in GaN were within 11% on average, but their order was unreliable.", "cross_sections": "Missed badly. 30 of 44 got a value. The 16 that release under three times their relaxation energy were off by a median factor of 10, and by up to 10⁵. The other 14 were off by a median factor of about 6,000, and by up to 10¹⁰ or more, nearly all too low, as were all 7 at attractive centres.", "barriers": "Missed. The cross-sections' own had a value for only 11, which missed by 0.02 eV on average, or as much as their size. Of the 16 classical barriers on the curves, 8 were under 0.1 eV, and the rest were 0.12 to 2.3 eV. So a high barrier or a small cross-section here doesn't show that the real capture is slow."}, "known_error": "A random sample, of 69 levels of 25 defects, was repeated in HSE06 in a cell about twice as large, at one k-point. In gaps over 2 eV the levels moved by 0.3% of the gap on average, the relaxation energies by 1.5% of their mean and the barriers by 5% of theirs. In narrower gaps those were 1.3%, 7% and 27%, the last mostly in a few cases. Cross-sections typically moved under twofold, but at worst by over 10⁵ (in Ge). By the later, fuller set of those repeats, about one in nine distances between the minima, and one in seven Huang–Rhys factors, moved by 10% or more. Searching 26 crossings in all coordinates changed their barriers by about 20% of their mean, and lowered 5 by over 0.1 eV. In a small cell, VASP's HSE06 repeated 172 sums of the two relaxation energies to 0.3% of their mean in the wider gaps, and to 0.5% in the narrower. In one more it ended in another electronic state, and was 55% higher. A barrier that rests on an extended curve is rough. Searching 61 defects again, with three times the random moves, found a lower state at 7 of their 183 stable charges (4%).", "definitions": "Q is the mass-weighted distance along the straight line from the higher charge's minimum (x = 0) to the lower's (x = 1). A charge's relaxation energy is its energy at the other's structure above its own minimum. Its phonon energy is from the cell's curvature along Q about that minimum, and its Huang–Rhys factor counts the phonons in its relaxation. A barrier on the curves is the least classical energy at which the two states meet, with the carrier at its band's edge. Tunnelling or a crossing off the line can make a real activation energy far lower, and a repulsive centre's field adds to it. Marcus's is (released − λ)²/4λ, for the mean relaxation energy λ, where the two are within twofold. A capture is inverted if it releases more than the final charge's relaxation energy. Light's energies are vertical ones, between the level and that band's edge. They're given where they lie in the gap and both charges keep the carrier on the defect, and don't show that it glows. A width is at half height, for a Gaussian. It takes one vibration along the line for all those in the cell, and so is narrower than they would give wherever soft and stiff ones both take part. A cross-section is for direct capture by many phonons alone, into one final structure, and is the coefficient over √(3kT/m), with the density-of-states mass. It leaves out capture through excited or hydrogen-like states, other vibrations, Auger capture and light, so a real one can be far larger. The carrier is taken to be in its band, though many oxides trap holes by themselves. A host's atom between the sites, with an empty site beside it, has sometimes just swung aside by about 1 Å, with its bonds whole. A small v is a vacancy.", "band_gap_eV": {"HSE06": 5.77, "DD-r²SCAN": 6.95, "HISS": 6.62, "r²SCAN": 4.99}, "level_above_valence_band_eV": {"HSE06": 0.59, "DD-r²SCAN": 1.15, "HISS": 1.02, "r²SCAN": 0.18}, "distance_between_the_minima_u½Å": {"HSE06": 1.1, "DD-r²SCAN": 1.16, "HISS": 1.18, "r²SCAN": 0.62}, "longest_move_of_an_atom_Å": {"HSE06": 0.11, "DD-r²SCAN": 0.1, "HISS": 0.11, "r²SCAN": 0.06}, "part_of_each_relaxation_energy_from_ions_beyond_the_cell_eV": 0.21, "states": [{"charge": 0, "net_spin_μB": 1, "structure_in_HSE06": "One Al lies on a 4-fold site of Si, with 4 N at 1.81 to 1.91 Å.", "relaxation_is_a_rough_one_from_an_extended_curve_in": "HSE06, DD-r²SCAN and r²SCAN", "relaxation_energy_eV": {"HSE06": 0.71, "DD-r²SCAN": 0.84, "HISS": 0.9, "r²SCAN": 0.34}, "phonon_energy_meV": {"HSE06": 59, "DD-r²SCAN": 63, "HISS": 65, "r²SCAN": 41}, "Huang_Rhys_factor": {"HSE06": 10.0, "DD-r²SCAN": 12.0, "HISS": 12.0, "r²SCAN": 5.0}}, {"charge": -1, "net_spin_μB": 0, "structure_in_HSE06": "One Al lies on a 4-fold site of Si, with 4 N at 1.83 Å.", "relaxation_energy_eV": {"HSE06": 0.87, "DD-r²SCAN": 1.01, "HISS": 1.07, "r²SCAN": 0.43}, "phonon_energy_meV": {"HSE06": 70, "DD-r²SCAN": 73, "HISS": 75, "r²SCAN": 71}, "Huang_Rhys_factor": {"HSE06": 11.0, "DD-r²SCAN": 12.0, "HISS": 13.0, "r²SCAN": 4.7}}], "electron_capture": {"reaction": "Al_Si(0) + e⁻ → Al_Si(-1)", "centre": "neutral", "energy_released_eV": {"HSE06": 5.18, "DD-r²SCAN": 5.8, "HISS": 5.61, "r²SCAN": 4.81}, "barrier_rests_on_an_extended_curve_in": "r²SCAN", "barrier_on_the_curves_eV": {"HSE06": "over 2.5", "DD-r²SCAN": "over 2.5", "HISS": "over 2.5", "r²SCAN": "over 2.5"}, "Marcus's_barrier_eV": {"HSE06": "over 2.5", "DD-r²SCAN": "over 2.5", "HISS": "over 2.5", "r²SCAN": "over 2.5"}, "emitted_light_eV": {"HSE06": 4.3, "DD-r²SCAN": 4.8, "HISS": 4.54, "r²SCAN": 4.38}, "its_width_at_0_K_eV": {"HSE06": 0.65, "DD-r²SCAN": 0.69, "HISS": 0.7, "r²SCAN": 0.54}, "absorbed_light_that_frees_the_carrier_eV": {"HISS": 6.51}, "doubts_on_the_cross_section": "In HSE06 the capture releases over three times its relaxation energy, where one vibration gives far too little, and other routes usually take over. The coupling along the line is very weak, as it is where symmetry forbids it, so other vibrations, or a band just past the edge, may carry the capture.", "direct_multiphonon_cross_section_at_300_K_cm²": {"HSE06": "under 1e-24", "DD-r²SCAN": "under 1e-24", "HISS": "under 1e-24", "r²SCAN": "under 1e-24"}, "in_HSE06": {"coupling_eV_per_u½Å": 0.0003, "coupling_taken_at": "Al_Si(0)", "Sommerfeld_factor_at_300_K": 1.0}}, "hole_capture": {"reaction": "Al_Si(-1) + h⁺ → Al_Si(0)", "centre": "attractive", "energy_released_eV": {"HSE06": 0.59, "DD-r²SCAN": 1.15, "HISS": 1.02, "r²SCAN": 0.18}, "barrier_rests_on_an_extended_curve_in": "HSE06, DD-r²SCAN, HISS and r²SCAN", "barrier_on_the_curves_eV": {"HSE06": 0.01, "DD-r²SCAN": 0.03, "HISS": 0.01, "r²SCAN": 0.02}, "Marcus's_barrier_eV": {"HSE06": 0.01, "DD-r²SCAN": 0.01, "HISS": 0.0, "r²SCAN": 0.03}, "emitted_light_eV": {"HISS": 0.12}, "absorbed_light_that_frees_the_carrier_eV": {"HSE06": 1.46, "DD-r²SCAN": 2.16, "HISS": 2.08, "r²SCAN": 0.61}, "doubts_on_the_cross_section": "A value over 4.2e-14 cm² passes what s-wave scattering allows at 300 K, so it only shows that the capture is very fast.", "direct_multiphonon_cross_section_at_300_K_cm²": {"HSE06": 2.3e-13, "DD-r²SCAN": 1.7e-13, "HISS": 2.9e-13, "r²SCAN": 7e-14}, "its_range_among_the_hybrids_in_decades": 0.2, "in_HSE06": {"coupling_eV_per_u½Å": 0.069, "coupling_taken_at": "Al_Si(0)", "Sommerfeld_factor_at_300_K": 21.0, "coefficient_at_300_K_cm³_per_s": 2.7e-06, "cross_section_cm²": {"150 K": 4.8e-13, "450 K": 1.4e-13}, "its_activation_energy_near_300_K_eV": -0.03}}, "agreement_between_methods": {"the_level_lies": {"in the gap's lower half": "HSE06, DD-r²SCAN, HISS and r²SCAN"}, "the_lower_barrier_on_the_curves_is": {"the hole's": "HSE06, DD-r²SCAN, HISS and r²SCAN"}, "the_electron's_capture_is": {"inverted": "HSE06, DD-r²SCAN, HISS and r²SCAN"}, "the_hole's_capture_is": {"not inverted": "HSE06 and r²SCAN", "inverted": "DD-r²SCAN and HISS"}, "range_of_λ_among_the_hybrids_as_percent_of_its_mean": 21}, "atoms_in_HSE06": {"orbital_that_takes_the_carrier": "By Löwdin's projections at x = 0.5 and one k-point, which can make like atoms differ, it has 51% on N4 (mostly p), 11% on N6 (mostly p) and 11% on N7 (mostly p), and 8% on the half of the atoms that is furthest from the defect.", "bonds_and_near_distances_that_change_most_Å_from_0_to_-1": ["Si2–N4 1.772 → 1.683", "Si1–N4 1.770 → 1.682", "N4–Al1 1.906 → 1.827", "Si1–N5 1.721 → 1.748", "Si2–N9 1.718 → 1.743", "Si2–N8 1.721 → 1.746"], "columns": "atom | place at x = 0, in Å from the defect's middle | move to x = 1, in Å | moments at x = 0 and 1, in μB | Bader charges likewise", "nearest_atoms": ["Al1 | 0.00 0.00 0.00 | 0.07 -0.04 0.00 | 0.02 0.00 | 2.51 2.51", "N1 | -1.41 -1.14 0.00 | 0.01 0.01 0.00 | 0.00 0.00 | -2.40 -2.40", "N2 | 0.04 0.95 -1.54 | 0.00 -0.01 0.00 | 0.01 0.00 | -2.40 -2.41", "N3 | 0.04 0.95 1.54 | 0.00 -0.01 0.01 | 0.01 0.00 | -2.40 -2.41", "N4 | 1.51 -1.16 0.00 | 0.00 0.00 0.00 | 0.58 0.00 | -1.86 -2.40", "N5 | 2.85 1.30 0.00 | 0.00 -0.01 0.00 | 0.00 0.00 | -2.39 -2.40", "Si1 | 3.11 -0.40 0.00 | -0.07 -0.05 0.00 | 0.03 0.00 | 3.19 3.19", "Si2 | 1.25 -2.91 0.00 | 0.00 0.09 0.00 | 0.03 0.00 | 3.19 3.19", "N6 | 1.44 -1.10 2.81 | 0.00 0.00 0.11 | 0.10 0.00 | -2.31 -2.39", "N7 | 1.44 -1.10 -2.82 | 0.00 0.00 -0.11 | 0.10 0.00 | -2.31 -2.39", "N8 | 0.42 -3.35 -1.45 | 0.00 0.01 0.00 | 0.01 0.00 | -2.39 -2.40", "N9 | 2.83 -3.58 0.00 | -0.01 0.00 0.00 | 0.00 0.00 | -2.40 -2.40"]}, "curves_in_HSE06": {"columns": "x | Q in u½Å | the cell's energy in eV above its own minimum, of Al_Si(0) | of Al_Si(-1). Brackets mark a point that the curve leaves out, as one charge's electrons are changing their state there or before it, and a dash one that wasn't obtained.", "points": ["-2.29 | -2.52 | 2.589 | 6.319", "-1.66 | -1.83 | 1.393 | 4.308", "-1.09 | -1.20 | 0.599 | 2.732", "-0.54 | -0.59 | 0.147 | 1.535", "0.00 | 0.00 | 0.000 | 0.668", "0.25 | 0.28 | 0.031 | 0.381", "0.50 | 0.55 | 0.118 | 0.172", "0.75 | 0.83 | (0.246) | 0.044", "1.00 | 1.10 | (0.354) | 0.000", "1.45 | 1.59 | (0.517) | 0.148", "1.90 | 2.09 | (0.980) | 0.612", "2.35 | 2.58 | (1.776) | 1.414", "2.80 | 3.08 | (2.970) | 2.616"]}, "host_crystal": {"primitive_cell_Å": ["0.0000 0.0000 -2.9061", "3.8027 -6.5865 0.0000", "-7.6055 0.0000 0.0000"], "supercell_matrix": [[0, 2, 1], [0, 1, -1], [-4, -1, 0]], "nearest_image_Å": 13.2, "means_over_directions_in_r²SCAN": {"optical_permittivity": 4.02, "static_permittivity": 7.75, "mean_longitudinal_optical_phonon_meV": 130}, "masses_of_one_band_and_valley_in_HSE06": {"electron": {"density_of_states": 0.71, "harmonic_mean": 0.47}, "hole": {"density_of_states": 1.0, "harmonic_mean": 0.96}}}, "run_times": ["HSE06 relaxation and search for lower electronic states in our DFT code, 3 runs (168 atoms): 15 to 26 s each on one H200.", "HSE06 in our DFT code: both charges' relaxations, the points of both curves, and the searches for lower electronic states (168 atoms): 152 s on one H200.", "HSE06 relaxation of the perfect supercell, and band edges in the primitive cell, in our DFT code (168 atoms): 27 s on one H200.", "HSE06 electron–phonon couplings with the band edges in our DFT code (168 atoms): 67 s on one H200.", "DD-r²SCAN in our DFT code: both charges' relaxations, the points of both curves, and the searches for lower electronic states (168 atoms): 151 s on one H200.", "DD-r²SCAN relaxation of the perfect supercell, and band edges in the primitive cell, in our DFT code (168 atoms): 17 s on one H200.", "HISS in our DFT code: both charges' relaxations, the points of both curves, and the searches for lower electronic states (168 atoms): 185 s on one H200.", "HISS relaxation of the perfect supercell, and band edges in the primitive cell, in our DFT code (168 atoms): 37 s on one H200.", "r²SCAN in our DFT code: both charges' relaxations, the points of both curves, and the searches for lower electronic states (168 atoms): 285 s on 32 vCPUs (AMD EPYC).", "r²SCAN relaxation of the perfect supercell, and band edges in the primitive cell, in our DFT code (168 atoms): 12 s on 32 vCPUs (AMD EPYC)."]}